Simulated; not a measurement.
{"material": "amorphous SiO₂/largely crystalline HfO₂ with an oxide layer of 75% B and 25% Ce", "family": "dipole layers between amorphous silica and largely crystalline hafnia", "design": {"dopant": "B", "codopant": "Ce", "share": 25}, "added_cations_1e14_per_cm2": {"B": 5.44, "Ce": 1.81}, "method": "Learned potentials made this structure. NEP89 quenched the two films, and PET-MAD relaxed them, and then, with every mass set to 25 u, melted the middle of the stack at 5000 K, held it at 3200 K for 4.5 ps, cooled it to 1400 K in 9 ps and then to 100 K, and relaxed it. r²SCAN at 500 eV (PAW, Γ point, dipole correction) then relaxed it for up to 12 steps, towards 0.12 eV/Å. Atoms tagged 0 stayed where the potentials put them, and those tagged 2 moved as one body. The undoped stacks' and crystalline oxides' values were calculated beforehand in the DFT code, with the same PAW files. A threshold shift is the vacuum step of a blank, which is the same stack with a layer of HfO₂, less this stack's.", "check_against_measurements": "This method missed its check: for six elements, differences between mean shifts were 0.32 V off, where 0.25 was allowed and predicting no change gives 0.44. That supports a large change's direction, and not its size. The other quantities are unchecked. No measured shift was compared for B. No measured shift was compared for Ce.", "limits": "There is no silicon channel, gate metal or fixed charge, and the layer was put at the interface by hand. The potentials have no explicit long-range electrostatics. PET-MAD's energies favour large dipoles more than r²SCAN's do, so it probably exaggerates differences between layers. The slab's free faces can set its gap. The melt's height is fixed by an assumed volume for each oxide, which the added thickness mostly repeats.", "note": "This is one small glass. Its step scatters from glass to glass by 0.6 to 1.2 V, depending on the layer, so only the mean of many is a prediction. A state's shares are as the DFT code divides it among the atoms, and another division would give other shares.", "zero_of_the_shifts": "The blank only adds HfO₂ to HfO₂, which should shift nothing, yet its vacuum step lies 0.26 ± 0.05 V from that of the stack with no layer, for an unknown cause. So the zero of these shifts is unsure by about that much, and those from the blank were mostly more negative than the measured ones.", "threshold_shift_of_all_cells_V": {"mean": -0.508, "standard_error": 0.073, "cells": 122, "mean_from_the_stack_with_no_layer": -0.241}, "left_out_of_the_mean_because": "the gap was under 0.2 eV", "r2SCAN": {"vacuum_step_hafnia_less_silica_eV": -0.008, "slab_gap_eV": 0.054, "highest_filled_state_shares": {"O": 0.93, "Si": 0.0, "Hf": 0.06, "B": 0.0, "Ce": 0.0}, "lowest_empty_state_shares": {"O": 0.03, "Si": 0.0, "Hf": 0.0, "B": 0.0, "Ce": 0.97}, "threshold_shift_V": -0.958, "largest_force_left_eV_per_angstrom": 0.099, "dopants": {"B": {"effective_coordination_number": 2.99, "oxygen_bond_angstrom": 1.37, "share_of_its_oxygens_on_Si": 0.35, "share_of_its_oxygens_on_Hf": 0.47}, "Ce": {"effective_coordination_number": 4.36, "oxygen_bond_angstrom": 2.195, "share_of_its_oxygens_on_Si": 0.4, "share_of_its_oxygens_on_Hf": 0.5}}, "Si_O_Si_bridges": 41, "oxygens_on_one_Si": 14, "O_O_bonds": 0}, "structure_from_the_learned_potentials": {"cell_angstrom": [10.5, 10.5, 29.0], "elements": "O Si Si Si O O O Si O O O O O O O Si O O Si Si O O Si O O Si O O Si O Si O Si O Si O O O Si O O O O O Si Si O O O Si O O O O Si O O Si O O O O O Si O Si O Si Si Si O O O O Hf O O O Hf Hf O Hf O Hf Hf O O Hf O O O O Hf O O O O Hf Hf O O O Hf O O Hf O O O O Hf O Hf Hf O O Hf Hf Hf O O O O O O O O O Hf O O Hf Hf Hf Hf O O O O Hf O O O O O B O O B Ce Ce B O O O B O B O O O O O O B", "tags": "000101011001010100111011011100010111100000010000100101010111101011000101121212111112222212121112122222221121222112121211212212111121221211222111111111111111111111111", "positions_angstrom": [[7.743, 0.365, 5.644], [9.655, 6.299, 8.263], [7.18, 1.645, 6.519], [8.7, 6.517, 11.222], [1.966, 5.513, 5.846], [2.676, 3.841, 9.82], [10.245, 7.582, 7.478], [2.331, 9.501, 10.405], [0.836, 10.089, 10.777], [6.762, 8.245, 5.449], [7.498, 1.3, 8.097], [0.788, 2.296, 10.957], [8.402, 5.485, 7.612], [6.846, 9.974, 12.74], [0.429, 5.288, 8.184], [4.207, 7.224, 11.162], [3.124, 0.401, 6.87], [3.268, 7.054, 7.608], [0.637, 8.404, 16.578], [7.301, 3.91, 12.135], [3.767, 4.214, 14.215], [9.973, 4.476, 5.892], [9.038, 3.925, 14.829], [5.727, 3.992, 12.492], [5.882, 6.712, 7.437], [0.567, 5.538, 13.038], [7.91, 7.852, 11.642], [7.122, 9.922, 10.177], [1.796, 0.036, 7.74], [5.55, 1.588, 6.32], [4.544, 6.226, 8.195], [9.825, 8.87, 15.754], [3.195, 3.532, 8.287], [9.262, 6.734, 9.738], [2.007, 3.31, 11.188], [10.323, 4.861, 14.366], [1.368, 0.37, 14.733], [1.057, 1.199, 8.635], [6.973, 10.341, 8.646], [4.412, 6.795, 5.31], [4.245, 4.676, 7.812], [9.366, 8.758, 5.458], [4.045, 2.17, 8.395], [8.761, 2.867, 18.741], [7.913, 9.271, 6.038], [8.308, 4.665, 6.215], [7.144, 5.593, 5.411], [2.264, 9.379, 8.786], [8.128, 3.816, 13.502], [2.872, 6.86, 6.03], [5.365, 10.351, 8.288], [4.592, 6.458, 9.783], [7.734, 9.245, 7.687], [2.804, 8.078, 11.02], [6.051, 6.814, 5.825], [1.375, 4.466, 12.109], [7.751, 3.126, 6.189], [6.786, 8.991, 11.466], [0.637, 6.897, 17.105], [7.731, 5.228, 11.292], [5.331, 8.354, 11.401], [1.903, 3.441, 7.275], [9.962, 6.326, 12.193], [0.908, 4.65, 6.752], [3.077, 2.384, 12.059], [4.906, 5.105, 13.414], [0.64, 10.018, 6.769], [0.274, 8.526, 6.278], [4.538, 0.976, 7.437], [0.349, 1.011, 10.105], [1.712, 7.989, 5.64], [8.734, 0.915, 12.473], [4.194, 6.141, 12.351], [2.284, 5.815, 21.869], [10.418, 2.272, 19.578], [10.258, 2.32, 21.662], [6.429, 4.197, 19.964], [2.285, 9.315, 21.872], [7.563, 1.066, 18.547], [4.985, 2.657, 19.576], [6.347, 2.548, 17.932], [7.498, 4.338, 18.048], [8.918, 8.307, 18.514], [3.751, 9.314, 23.269], [6.415, 0.571, 22.167], [7.53, 2.322, 21.87], [5.003, 5.82, 21.685], [6.415, 7.569, 22.168], [4.909, 7.706, 17.977], [5.046, 0.568, 23.642], [7.704, 7.104, 16.998], [7.861, 4.071, 23.686], [10.28, 9.342, 19.592], [8.9, 5.86, 18.661], [0.831, 4.33, 17.415], [7.528, 9.32, 21.872], [3.301, 0.237, 10.895], [3.751, 2.314, 23.269], [9.008, 2.319, 23.25], [10.3, 7.569, 23.617], [7.86, 0.572, 23.685], [10.256, 5.818, 21.662], [3.75, 5.814, 23.267], [5.002, 9.32, 21.686], [2.777, 6.135, 18.779], [7.786, 9.103, 16.373], [2.603, 7.564, 23.685], [9.088, 0.516, 19.765], [2.603, 4.064, 23.685], [5.046, 7.566, 23.642], [1.171, 0.564, 22.15], [1.638, 6.439, 13.791], [0.91, 5.827, 19.014], [1.171, 4.064, 22.147], [1.927, 8.703, 15.62], [2.602, 0.564, 23.69], [9.948, 0.645, 15.44], [9.008, 5.818, 23.25], [2.498, 0.392, 18.234], [0.84, 4.01, 20.011], [10.301, 4.066, 23.618], [5.736, 5.283, 17.682], [10.298, 0.569, 23.618], [5.046, 4.068, 23.643], [6.074, 7.437, 20.125], [5.004, 2.321, 21.686], [3.979, 0.59, 13.177], [0.771, 7.624, 20.001], [5.368, 9.13, 19.334], [0.814, 9.535, 17.769], [2.286, 2.313, 21.871], [4.724, 5.888, 19.392], [1.17, 7.565, 22.147], [9.007, 9.318, 23.25], [5.611, 6.85, 16.238], [7.53, 5.82, 21.87], [3.845, 4.15, 19.857], [8.759, 0.473, 16.996], [7.861, 7.569, 23.684], [6.415, 4.07, 22.168], [10.256, 9.319, 21.662], [6.13, 0.667, 19.999], [3.498, 9.649, 19.26], [3.679, 6.553, 15.864], [2.024, 3.053, 15.905], [1.216, 3.094, 17.025], [8.271, 10.442, 14.539], [7.65, 2.609, 11.207], [8.525, 7.042, 18.113], [3.491, 2.054, 14.654], [2.077, 5.524, 15.678], [8.52, 1.56, 11.267], [6.255, 8.536, 15.393], [5.868, 5.81, 14.468], [0.836, 1.917, 17.65], [3.467, 1.02, 12.003], [3.647, 1.902, 18.332], [2.193, 10.034, 15.458], [9.24, 1.156, 10.172], [3.149, 0.178, 16.204], [8.241, 4.32, 16.154], [9.74, 2.485, 15.04], [6.63, 9.86, 17.859], [1.135, 0.554, 19.929], [7.926, 0.113, 13.237]]}, "structure_after_r2SCAN": {"cell_angstrom": [10.5, 10.5, 29.0], "elements": "O Si Si Si O O O Si O O O O O O O Si O O Si Si O O Si O O Si O O Si O Si O Si O Si O O O Si O O O O O Si Si O O O Si O O O O Si O O Si O O O O O Si O Si O Si Si Si O O O O Hf O O O Hf Hf O Hf O Hf Hf O O Hf O O O O Hf O O O O Hf Hf O O O Hf O O Hf O O O O Hf O Hf Hf O O Hf Hf Hf O O O O O O O O O Hf O O Hf Hf Hf Hf O O O O Hf O O O O O B O O B Ce Ce B O O O B O B O O O O O O B", "tags": "000101011001010100111011011100010111100000010000100101010111101011000101121212111112222212121112122222221121222112121211212212111121221211222111111111111111111111111", "positions_angstrom": [[7.743, 0.365, 5.644], [9.655, 6.299, 8.263], [7.18, 1.645, 6.519], [8.861, 6.628, 11.239], [1.966, 5.513, 5.846], [2.692, 3.873, 9.799], [10.245, 7.582, 7.478], [2.393, 9.556, 10.403], [0.911, 10.145, 10.818], [6.762, 8.245, 5.449], [7.498, 1.3, 8.097], [0.832, 2.343, 10.975], [8.402, 5.485, 7.612], [7.034, 10.042, 12.765], [0.429, 5.288, 8.184], [4.327, 7.327, 11.148], [3.124, 0.401, 6.87], [3.268, 7.054, 7.608], [1.27, 8.59, 16.514], [7.523, 3.953, 12.133], [4.097, 4.38, 14.165], [9.973, 4.476, 5.892], [9.377, 3.955, 14.726], [5.944, 4.079, 12.443], [5.882, 6.712, 7.437], [0.776, 5.716, 12.983], [8.014, 7.923, 11.663], [7.2, 9.99, 10.179], [1.796, 0.036, 7.74], [5.55, 1.588, 6.32], [4.544, 6.226, 8.195], [10.444, 9.007, 15.678], [3.195, 3.532, 8.287], [9.284, 6.815, 9.708], [2.051, 3.364, 11.18], [10.531, 5.024, 14.265], [1.893, 0.525, 14.57], [1.057, 1.199, 8.635], [6.973, 10.341, 8.646], [4.412, 6.795, 5.31], [4.245, 4.676, 7.812], [9.366, 8.758, 5.458], [4.045, 2.17, 8.395], [9.435, 3.025, 18.663], [7.913, 9.271, 6.038], [8.308, 4.665, 6.215], [7.144, 5.593, 5.411], [2.264, 9.379, 8.786], [8.342, 3.761, 13.493], [2.872, 6.86, 6.03], [5.365, 10.351, 8.288], [4.633, 6.519, 9.772], [7.734, 9.245, 7.687], [2.908, 8.155, 11.034], [6.051, 6.814, 5.825], [1.514, 4.575, 12.072], [7.751, 3.126, 6.189], [6.903, 9.07, 11.488], [1.298, 7.082, 17.036], [7.989, 5.286, 11.358], [5.434, 8.478, 11.353], [1.903, 3.441, 7.275], [10.202, 6.532, 12.113], [0.908, 4.65, 6.752], [3.154, 2.453, 12.023], [5.236, 5.26, 13.362], [0.64, 10.018, 6.769], [0.274, 8.526, 6.278], [4.538, 0.976, 7.437], [0.406, 1.046, 10.119], [1.712, 7.989, 5.64], [8.888, 0.991, 12.399], [4.438, 6.272, 12.352], [3.028, 5.972, 21.8], [11.075, 2.426, 19.537], [11.002, 2.476, 21.593], [7.124, 4.336, 19.909], [3.029, 9.472, 21.803], [8.253, 1.214, 18.446], [5.662, 2.786, 19.516], [7.014, 2.687, 17.894], [8.13, 4.491, 18.042], [9.599, 8.448, 18.406], [4.495, 9.471, 23.2], [7.159, 0.728, 22.098], [8.275, 2.479, 21.801], [5.747, 5.977, 21.616], [7.159, 7.726, 22.099], [5.52, 7.831, 17.944], [5.79, 0.725, 23.573], [8.31, 7.176, 16.976], [8.605, 4.228, 23.617], [10.963, 9.485, 19.525], [9.603, 5.998, 18.602], [1.428, 4.527, 17.331], [8.272, 9.477, 21.803], [3.363, 0.317, 10.835], [4.495, 2.47, 23.2], [9.752, 2.476, 23.181], [11.044, 7.726, 23.548], [8.604, 0.729, 23.616], [11.0, 5.975, 21.593], [4.494, 5.971, 23.198], [5.747, 9.476, 21.617], [3.418, 6.256, 18.798], [8.374, 9.159, 16.332], [3.347, 7.72, 23.617], [9.778, 0.66, 19.649], [3.347, 4.221, 23.616], [5.79, 7.722, 23.574], [1.915, 0.721, 22.081], [1.876, 6.612, 13.694], [1.544, 5.972, 18.998], [1.915, 4.221, 22.078], [2.532, 8.9, 15.514], [3.346, 0.721, 23.621], [10.405, 0.696, 15.181], [9.752, 5.975, 23.181], [3.146, 0.593, 18.17], [1.536, 4.151, 19.935], [11.045, 4.223, 23.549], [6.33, 5.39, 17.647], [11.042, 0.726, 23.549], [5.79, 4.225, 23.574], [6.792, 7.599, 20.041], [5.748, 2.478, 21.617], [4.358, 0.771, 12.988], [1.46, 7.793, 19.932], [6.047, 9.293, 19.295], [1.476, 9.713, 17.695], [3.03, 2.47, 21.802], [5.374, 6.04, 19.379], [1.914, 7.722, 22.078], [9.751, 9.475, 23.181], [6.124, 6.929, 16.223], [8.274, 5.976, 21.802], [4.547, 4.286, 19.851], [9.371, 0.623, 16.82], [8.605, 7.726, 23.615], [7.159, 4.227, 22.099], [11.0, 9.476, 21.593], [6.842, 0.816, 19.923], [4.195, 9.858, 19.145], [4.181, 6.658, 15.834], [2.426, 3.2, 15.736], [1.763, 3.274, 16.958], [8.707, 10.386, 14.416], [7.777, 2.681, 11.146], [9.192, 7.169, 18.054], [3.851, 2.219, 14.507], [2.514, 5.717, 15.549], [8.619, 1.619, 11.201], [6.821, 8.588, 15.389], [6.279, 5.915, 14.36], [1.499, 2.122, 17.641], [3.64, 1.123, 11.9], [4.3, 2.095, 18.243], [2.739, 10.231, 15.328], [9.305, 1.19, 10.097], [3.683, 0.432, 16.045], [8.684, 4.35, 16.094], [10.182, 2.554, 14.822], [7.288, 9.994, 17.798], [1.832, 0.707, 19.856], [8.179, 0.128, 13.188]]}, "run_times": ["melt and quench of 2 cells with the learned potential PET-MAD, 64 runs (165 atoms): 2,127 to 4,550 s each on 4 vCPUs (AMD EPYC, Intel Xeon).", "r²SCAN relaxation, 126 runs (165 atoms): 375 to 9,217 s each on 16 vCPUs (AMD EPYC, Intel Xeon).", "HSE06 single point, 3 runs (165 atoms): 893 to 955 s each on 16 vCPUs (Intel Xeon).", "r²SCAN relaxation, with no result as it passed its time limit: 21,604 s on 16 vCPUs (Intel Xeon)."]}